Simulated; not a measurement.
{"formula": "LaFe2AsN", "space_group": "Cmcm", "property": "Bader charges", "method": {"name": "r²SCAN, with Bader's analysis of the density", "program": "our DFT code", "known_error": "In our tests on over 100 crystals, our DFT code's and VASP's mean charges of an element differed by 0.01 e in the median, and by about 0.3 e at most, in perchlorates, where our DFT code's match a calculation with all the electrons."}, "notes": ["A Bader charge is not an oxidation state: in a salt it's usually smaller, and in an alloy it also counts how the atoms share the space.", "Our own script averages the atoms' charges, and gives any maximum of the density on a bond between two like atoms of a non-metal or metalloid to those atoms.", "Electrons between the atoms, as in an electride, count as an atom's unless the density has a maximum there.", "The remaining notes are on the crystal's structure and ground state.", "r²SCAN can give a metal moments that are too large, or that the real one lacks, and can choose the wrong order."], "structure": {"cell": {"a": 3.733, "b": 11.125, "c": 7.447}, "sites": [["La", "4c", 0, 0.4615, 0.25], ["Fe", "8f", 0, 0.1702, 0.0452], ["As", "4c", 0, 0.7333, 0.25], ["N", "4a", 0, 0, 0]], "relaxed_in": "r²SCAN", "starting_structure": "a calculated one from the Materials Project"}, "values": {"mean_charges_e": {"La": 1.7, "Fe": 0.54, "As": -1.14, "N": -1.63}, "mean_basin_volumes_Å3": {"La": 19.2, "Fe": 12.2, "As": 20.4, "N": 13.4}}, "ground_state": {"method": "r²SCAN", "program": "our DFT code", "energy_above_hull_meV_per_atom": 3, "magnetic_order": "antiferromagnetic"}, "run_times": {"this_property": ["Our DFT code, r²SCAN single point with Bader charges (20 atoms, 300 k-points, spin-polarised): 34 s on 16 vCPUs (AMD EPYC)."]}}